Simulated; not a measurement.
{"formula": "Ni12Sn3Si", "space_group": "P4/mmm", "property": "relaxed structure and formation energy", "method": {"name": "r²SCAN", "program": "dft", "known_error": "On magnetic metals in our tests, it missed measured formation enthalpies by 0.08 eV per atom and volumes by 2% on average. Its competing phases and elements may have used any of our builds. Put on one zero, their energies agreed within 0.13 meV per atom in nine of ten, but about one magnetic run in fifty ended in another state."}, "notes": ["A learned potential took the relaxation's first steps, and DFT finished it. No distortion of lower symmetry was looked for, except any that an order of spins or orbitals brings, so the crystal may be unstable against one.", "The values with spin–orbit coupling rest on a further run, with no atom moved and the spins started along c. All the others leave it out.", "The hull is built from a list of measured and predicted phases of these elements, in the same method. Most of those were relaxed by a learned potential and then loosely by DFT, which in a few left the potential's cell as it was.", "In our tests the cohesive energies of 22 transition metals missed by 0.4 eV per atom on average, and a compound carries its elements' errors in proportion.", "The states at the Fermi level are averaged over about 0.1 eV.", "A label such as Ni1 counts that element's sites, in the structure's order.", "The formation energy is relative to ferromagnetic fcc Ni, grey Sn and diamond Si.", "Our list of phases has no other structure of this formula, so none was compared.", "r²SCAN puts grey tin, the reference for Sn, about 0.1 eV per atom too far below white tin, the metal (against the real difference in Mehl et al., arXiv:2010.07168). So a metal's formation energy can be about 0.1 eV too high for each Sn atom, as our fit to measured intermetallics also finds, with a wide scatter. That changes its energy above the hull only where elemental Sn is a competing phase."], "caution": "Some of these results are doubtful; see the notes after them.", "structure": {"cell": {"a": 3.647, "c": 14.448}, "sites": [["Ni", "1a", 0, 0, 0], ["Ni", "1b", 0, 0, 0.5], ["Ni", "2g", 0, 0, 0.2587], ["Ni", "4i", 0, 0.5, 0.1292], ["Ni", "4i", 0, 0.5, 0.3896], ["Sn", "1c", 0.5, 0.5, 0], ["Sn", "2h", 0.5, 0.5, 0.258], ["Si", "1d", 0.5, 0.5, 0.5]], "relaxed_in": "r²SCAN", "before_relaxation": {"source": "a calculated one from the Alexandria database", "space_group": "P4/mmm", "cell": {"a": 3.688, "c": 14.635}, "sites": [["Ni", "1a", 0, 0, 0], ["Ni", "1b", 0, 0, 0.5], ["Ni", "2g", 0, 0, 0.2586], ["Ni", "4i", 0, 0.5, 0.129], ["Ni", "4i", 0, 0.5, 0.3895], ["Sn", "1c", 0.5, 0.5, 0], ["Sn", "2h", 0.5, 0.5, 0.2581], ["Si", "1d", 0.5, 0.5, 0.5]]}}, "values": {"formation_energy_eV_per_atom": -0.197, "energy_above_hull_meV_per_atom": 13, "cohesive_energy_eV_per_atom": 4.59, "band_gap_eV": 0.0, "states_at_fermi_level_per_eV_per_atom": 0.39, "unenhanced_sommerfeld_coefficient_mJ_per_K2_per_mol_of_atoms": 0.92, "density_g_per_cm3": 9.41, "volume_Å3_per_atom": 12.01, "magnetic_order": "ferromagnetic", "kind_of_order_is_decided_in_this_method": false, "net_moment_μB_per_formula_unit": 0.59, "formation_energy_with_spin_orbit_eV_per_atom": -0.197, "band_gap_with_spin_orbit_eV": 0.0, "states_at_fermi_level_with_spin_orbit_per_eV_per_atom": 0.4, "dimensions_of_bonding": 3, "is_polar": false, "nearest_neighbours_Å": {"Ni–Ni": 2.42, "Ni–Si": 2.42, "Ni–Sn": 2.58}, "neighbours": {"Ni1 and Ni3": "4 Sn at 2.58 Å and 8 Ni at 2.61 to 2.63 Å [cuboctahedron]", "Ni2": "8 Ni at 2.42 Å and 4 Si at 2.58 Å [cuboctahedron]", "Ni4": "8 Ni (4 at 2.58 and 4 at 2.61 Å) and 4 Sn at 2.61 Å [cuboctahedron]", "Ni5": "8 Ni (2 at 2.42, 4 at 2.58 and 2 at 2.63 Å), 2 Si at 2.42 Å and 2 Sn at 2.63 Å [cuboctahedron]", "Sn1 and Sn2": "12 Ni at 2.58 to 2.63 Å [cuboctahedron]", "Si": "12 Ni (8 at 2.42 and 4 at 2.58 Å) [cuboctahedron]"}, "shortest_distances_of_other_pairs_Å": {"Sn–Si": 3.5, "Sn–Sn": 3.65, "Si–Si": 3.65}, "lowest_mixture_of_other_formulas": [{"formula": "Ni3Sn2", "space_group": "Pnma", "share_of_atoms": 0.469, "formation_energy_eV_per_atom": -0.215, "structure_is_from": "the Materials Project"}, {"formula": "Ni", "share_of_atoms": 0.281}, {"formula": "Ni3Si", "space_group": "Pm-3m", "share_of_atoms": 0.25, "formation_energy_eV_per_atom": -0.437, "structure_is_from": "the Materials Project"}], "energy_above_that_mixture_meV_per_atom": 13}, "notes_on_the_results": {"notes": ["The relaxed crystal is itself among the listed phases, one from Alexandria.", "The magnetic order is undecided, since the lowest states are too close to rank with confidence. DFT often gives a metal weak moments that the real one lacks, so this one's may not be real."]}, "run_times": {"relaxation_and_ground_state": ["The learned potential PET-OMat, first guess at the structure, which DFT may not use (16 atoms): 11 s on 4 vCPUs (AMD EPYC).", "r²SCAN single point, 5 runs (16 atoms): from 13 s (196 k-points, light settings) to 44 s (256 k-points, spin-polarised, light settings) on 4 vCPUs, summing to 2.2 min.", "r²SCAN single point, 12 runs (spin-polarised): from 16 s (16 atoms, 432 k-points, light settings) to 5.4 min (64 atoms, 64 k-points, light settings) on 16 vCPUs, summing to 17 min.", "r²SCAN relaxation (16 atoms, 196 k-points, spin-polarised, 5 steps): 22 s on 16 vCPUs (AMD EPYC).", "r²SCAN single point with band energies (16 atoms, 1,296 k-points, bands at 130 k-points, spin-polarised): 98 s on 16 vCPUs (Intel Xeon).", "r²SCAN single point with density of states (16 atoms, 98 k-points, 784-point k-mesh for the density of states, spin-polarised): 13 s on 16 vCPUs (AMD EPYC).", "r²SCAN+SOC single point with density of states (16 atoms, 98 k-points, 784-point k-mesh for the density of states): 1.7 min on 16 vCPUs (Intel Xeon).", "Together these used 5.8 vCPU-hours."]}}